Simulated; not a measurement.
{"title": "A matched pair for the selective deposition of HfO₂: HfCl₄, with toluidine as the inhibitor, on Ru(0001) and on HfO₂", "precursor": "HfCl₄ [hafnium tetrachloride]", "inhibitor": "toluidine [p-toluidine]", "series": ["Selective deposition: HfCl₄ [hafnium tetrachloride], after each inhibitor, on two surfaces. The first is bare Ru(0001), and the second is amorphous HfO₂ with 6.7 OH per nm²"], "method": "Plane-wave PAW DFT, on periodic slabs. Learned potentials quenched any glass and proposed the poses and paths, and r²SCAN+rVV10 refined the lowest, so it gives the structures, bond lengths and charges. The other functionals' energies are single points on those structures, with hybrids only where the slab has a gap. A lower pose or path may exist, and only a few sorts of first reaction were searched. On a layer those were up to three sorts at what is left of the surface, and one attack on the inhibitor.", "known_errors": "Such calculations failed our test of whether they predict a measured selectivity. A kinetic rule, which we fixed beforehand, turned their energies into a call of growth on one surface, on the other, or with no selectivity. It was right for 22 of 50 published cases (44%), where always saying “no selectivity” is right for 25. Of the 25 selective cases it got 6 and had 3 backwards, and it called 9 of the other 25 selective. Where all the functionals agreed it was right for 19 of 38. On 24 further cases it got 11, as does that same guess. This tests the slabs, the energies and that rule together, and says nothing of any one energy's accuracy. The simpler comparisons of rates that are given here weren't tested themselves, and neither they nor the methods' agreement should be read as a forecast of whether or where a film grows. Each surface is one small, ideal patch, which is taken to stay as it is. A rate is that of the most reactive site that was found, however scarce, so a face with few such sites can seem as reactive as one with many. Steps, grain boundaries, dirt, later reactions, the precursor's decomposition in the gas and the growth of nuclei are left out, so a ratio of first steps' rates isn't a film's selectivity. This method's transition states missed our check against measurements: r²SCAN+rVV10 put 18 of 19, mostly of small molecules on silicon and metals, lower against the gas than experiments do, and was off by 0.38 eV on average (76% of their mean size, or 3.7 decades in a rate at 250 °C), and rev-vdW-DF2 by 0.30 eV (59%). A second check judged r²SCAN+rVV10's mean errors by pass marks that we fixed beforehand. Its measurements are mostly of small molecules, and its desorptions mostly of weakly bound ones, near 200 K. The 55 free-energy barriers to desorption from metals were 22% off, mostly too high, which passes, but is no better than guessing one value for all (rev-vdW-DF2 was 30% off, mostly too low, and misses). Without Au and Ag r²SCAN+rVV10's error is 32%, which would miss. The 31 on bare oxides and graphite were 18% off, which passes (rev-vdW-DF2 was 29% off, and misses). The 20 prefactors of desorption were 1.5 decades off, mostly too high, which only just passes, but is no better than guessing one value for all. The 16 free-energy barriers to a first reaction on metals were 26% off, mostly too low, which misses (rev-vdW-DF2 was 26% off, mostly too low, and misses). The 14 free-energy barriers to a layer's decomposition on metals were 51% off, mostly too high, which misses, and is no better than guessing one value for all (rev-vdW-DF2 was 50% off, and misses). The worst was four times too high, in a perfect layer that left its fragments no free site, and 3 more layers gave no value. The 10 chances that a precursor reacts at a collision were 4.2 decades off, too high in 8, which misses, and is no better than guessing one value for all (rev-vdW-DF2 was 4.0 decades off, too high in 8, and misses). About half of those references are our estimates from the dose that saturates a face, whereas the calculation is for its best site. The 12 chances that H₂ or CH₄ reacts at a collision with a metal were 1.6 decades off, too high in 12, which passes (rev-vdW-DF2 was 1.0 decades off, too high in 10, and passes). The 43 full layers' densities were 27% off, which misses. On metals the outcome was right for 42 of 43 molecules that react on heating, and 18 of 27 that leave whole, which misses. Another 5 of its slowest cases hadn't ended. No rate was checked for a precursor of Mo, Ru or Hf, on a native oxide, or for any precursor on a layer.", "definitions": "Energies are electronic ones, in eV, with no zero-point term. A binding energy, a top and a reaction energy count from the surface and the molecule apart, and are negative where they lie lower. A reaction's top is its highest saddle, or what stands in for one, and its products may lie higher still. Its barrier is that top above the whole molecule's bound state, as it's given. No barrier was searched between that state and the gas or a path's start, so the desorption barrier is taken as the binding's size. A reaction's values are those of the site where its path was followed, and its product may lie lower at another. A table of the fastest reaction's rates takes each method's own fastest at each temperature. But on a layer each reaction's way in from the gas was followed too, and gives the top where it's the harder step. A layer's loss counts from the intact layer, with any co-reactant apart. It's that of one of the better-held molecules, so a weaker one may go sooner, and the last ones later. A method that has no value for it is given r²SCAN+rVV10's in the fates. Those and the uptakes are a freshly dosed layer's, before any co-reactant. A star marks what is bound to the surface, and ·H a molecule or ligand that has taken up a hydrogen.", "rates": {"about": "Rates are by transition-state theory, from each named method's energies on r²SCAN+rVV10's structures, with a value for each temperature. The spread is the range of the methods' logarithms. rev-vdW-DF2 and optB88-vdW are close kin, so their agreement shows little. Gases are ideal, with their translation, rigid rotation, symmetry number and spin. Calculated vibrations are r²SCAN+rVV10's harmonic ones, of the whole molecule and of the surface's light atoms that it engages. A small imaginary one counts as real, and any under 50 cm⁻¹ is raised to that. Vibrations from the clean face are r²SCAN+rVV10's harmonic ones for the same sort of state without the inhibitor, so they leave out any entropy that crowding takes. Estimated vibrations come from a rule of ours, which turns a gas's rigid motions into soft vibrations and is fitted to calculated ones, so their prefactors are only typical ones. On 919 calculated states, most of them outside that fit, it misses the free energy's thermal part by 12% on average (about 13-fold in a rate at 280 °C), and by far more with bulky ligands, so it's shifted to match a like calculated state where there is one. Every site is taken to cover 0.2 nm², to match the calculated one, to ignore its neighbours and to trap each molecule that strikes it while it's empty. Desorption follows from that by detailed balance. “At once” marks a constant over kT/h, about 10¹³ s⁻¹, where this theory fails and no spread is given. A reaction's rate is how fast an unreacted site is converted for good, if that were its only reaction. A product can fall back until its by-product leaves, or until a further step uses it up, which is assumed to take a second. Only the time that a site spends unreacted is counted, so a rate can exceed that step's. A reaction with no barrier, whose product lies below the bound molecule, is taken straight from the gas, with no wait as that molecule, so its rate is an upper limit. A layer's group that leaves as a molecule counts as lost only once it's in the gas. An H atom that splits off an arriving molecule on a metal is assumed not to return. The rate includes the wait for a molecule, so it can't exceed the collisions, and methods that all reach that limit may still differ on the barrier. Tunnelling, other conformers and a weakly bound molecule's free gliding are left out, so the spread isn't the whole error. These are single steps on an ideal face, and not rates of growth.", "celsius": [150, 250, 350], "pressures_Pa": {"precursor": 10, "inhibitor": 100}}, "surfaces": {"Ru(0001)": {"is": "bare Ru(0001)", "work_function_eV": {"r²SCAN+rVV10": 5.15}}, "HfO₂": {"is": "amorphous HfO₂ with 6.7 OH per nm²", "note": "This is one patch of 1.2 nm² of one glass, whose sites differ from each other and from other patches'.", "slab's_band_edges_from_the_vacuum_eV": {"r²SCAN+rVV10": {"highest_filled": -5.69, "lowest_empty": -1.4}, "HSE06-D3(BJ)": {"highest_filled": -6.39, "lowest_empty": -1.07}}}}, "precursor_on_the_clean_surfaces": {"Ru(0001)": {"cell": "1.01 nm², 64 atoms before the gas, 3×3 k-points and 510 eV", "whole_molecule": {"held_by": "4 bonds between its Hf and the face's Ru and 3 bonds between its Cl and the face's Ru", "shortest_distances_Å": {"its Hf to the face's Ru": 2.54, "its Cl to the face's Ru": 2.45}, "its_most_stretched_bond": "Hf–Cl, by 10%", "bader_charge_of_the_bound_molecule_e": -0.32, "binding_energy_eV": {"r²SCAN+rVV10": -2.91, "rev-vdW-DF2": -2.4, "optB88-vdW": -2.38, "spread": "0.53 eV (18%)"}, "vibrations": "calculated", "desorption": {"log10_prefactor_per_second_at_250_C": 17.1, "log10_rate_constant_per_second": {"r²SCAN+rVV10": [-16.3, -9.9, -5.6], "rev-vdW-DF2": [-10.2, -5.0, -1.4], "optB88-vdW": [-9.9, -4.7, -1.2], "spread": [6.4, 5.2, 4.4]}}}, "fastest_reaction_by_r²SCAN+rVV10_at_250_C": {"equation": "HfCl₄ → HfCl₃* + Cl*", "doubts": ["Some of these results are doubtful; see the notes after them."], "sort": "scission of its Hf–Cl bond", "lengths_at_its_top_Å": {"Hf–Cl, parting": 4.21}, "bader_charge_of_the_gas's_atoms_at_its_end_e": -0.28, "reaction_energy_eV": {"r²SCAN+rVV10": -2.92, "rev-vdW-DF2": -2.41, "optB88-vdW": -2.32, "spread": "0.60 eV (21%)"}, "vibrations": "calculated", "log10_prefactor_per_second_at_250_C": 12.7, "notes_on_the_results": {"doubts": ["By r²SCAN+rVV10 at 250 °C its product mostly falls back, so its rate rests on the assumed further step, and would be higher if that is quicker, as when its parts move apart on the metal or one of them desorbs.", "Its saddle is very loose, or another motion's."]}}}, "HfO₂": {"cell": "1.19 nm², 105 atoms before the gas, 1×1 k-points and 540 eV", "whole_molecule": {"held_by": "2 bonds between its Hf and the face's O, 1 bond between its Cl and the face's Hf and 2 hydrogen bonds between its Cl and the face's H", "shortest_distances_Å": {"its Hf to the face's O": 2.13, "its Cl to the face's Hf": 2.75, "its Cl to the face's H": 2.24}, "its_most_stretched_bond": "Hf–Cl, by 9%", "bader_charge_of_the_bound_molecule_e": -0.12, "binding_energy_eV": {"r²SCAN+rVV10": -2.85, "rev-vdW-DF2": -2.36, "optB88-vdW": -2.59, "HSE06-D3(BJ)": -3.03, "ωB97M-V": -3.01, "spread": "0.67 eV (24%)"}, "vibrations": "calculated", "desorption": {"log10_prefactor_per_second_at_250_C": 17.6, "log10_rate_constant_per_second": {"r²SCAN+rVV10": [-15.0, -8.7, -4.5], "rev-vdW-DF2": [-9.2, -4.1, -0.6], "optB88-vdW": [-11.9, -6.3, -2.5], "HSE06-D3(BJ)": [-17.2, -10.5, -6.0], "ωB97M-V": [-16.9, -10.3]}}}, "fastest_reaction_by_r²SCAN+rVV10_at_250_C": {"equation": "O–H* + HfCl₄ → O–HfCl₃* + HCl", "sort": "exchange of its Cl with the face's O–H", "lengths_at_its_top_Å": {"O–H, parting": 1.39, "H–Cl, forming": 1.43, "Hf–O, forming": 1.88}, "reaction_energy_with_the_by_product_in_the_gas_eV": {"r²SCAN+rVV10": -1.53, "rev-vdW-DF2": -1.23, "optB88-vdW": -1.38, "HSE06-D3(BJ)": -1.68, "ωB97M-V": -1.65, "spread": "0.45 eV (29%)"}, "desorption_barrier_of_the_by_product_eV": {"r²SCAN+rVV10": 0.39, "rev-vdW-DF2": 0.37, "optB88-vdW": 0.41, "HSE06-D3(BJ)": 0.42, "ωB97M-V": 0.34, "spread": "0.08 eV (21%)"}, "vibrations": "calculated", "log10_prefactor_per_second_at_250_C": 12.5}, "other_reactions": [{"equation": "HfCl₄ → HfCl₃* + Cl*", "r²SCAN+rVV10": {"reaction_energy_eV": -2.65}, "notes_on_the_results": {"doubts": ["At 250 °C its product mostly falls back."]}}]}}, "inhibitor_on_the_clean_surfaces": {"Ru(0001)": {"cell": "1.01 nm², 64 atoms before the gas, 3×3 k-points and 510 eV", "whole_molecule": {"held_by": "5 bonds between its C and the face's Ru and 1 bond between its N and the face's Ru", "shortest_distances_Å": {"its C to the face's Ru": 2.15, "its N to the face's Ru": 2.22}, "its_most_stretched_bond": "C–C, by 5%", "bader_charge_of_the_bound_molecule_e": -0.34, "binding_energy_eV": {"r²SCAN+rVV10": -3.61, "rev-vdW-DF2": -3.14, "optB88-vdW": -2.86, "spread": "0.75 eV (21%)"}, "vibrations": "calculated", "desorption": {"log10_prefactor_per_second_at_250_C": 20.0, "log10_rate_constant_per_second": {"r²SCAN+rVV10": [-23.0, -14.8, -9.2], "rev-vdW-DF2": [-17.4, -10.2, -5.4], "optB88-vdW": [-14.1, -7.6, -3.2], "spread": [8.9, 7.2, 6.0]}}}, "fastest_reaction_by_r²SCAN+rVV10_at_250_C": {"equation": "toluidine → C₇H₈N* + H*, by C–H scission", "doubts": ["Some of these results are doubtful; see the notes after them."], "sort": "scission of one of its C–H bonds", "lengths_at_its_top_Å": {"C–H, parting": 1.45}, "bader_charge_of_the_gas's_atoms_at_its_end_e": -0.83, "reaction_energy_eV": {"r²SCAN+rVV10": -3.53, "rev-vdW-DF2": -3.1, "optB88-vdW": -2.78, "spread": "0.75 eV (21%)"}, "vibrations": "calculated", "log10_prefactor_per_second_at_250_C": 13.2, "notes_on_the_results": {"doubts": ["By r²SCAN+rVV10 at 250 °C its H could return within a second, so its rate holds only if that H is carried off."]}}, "other_reactions": [{"equation": "toluidine → C₇H₈N* + H*, by N–H scission", "doubts": ["Some of these results are doubtful; see the notes after them."], "r²SCAN+rVV10": {"reaction_energy_eV": -3.65}, "notes_on_the_results": {"doubts": ["Its reaction energy is that of a lower form of the product, to which no way was calculated."]}}]}, "HfO₂": {"cell": "1.19 nm², 105 atoms before the gas, 1×1 k-points and 540 eV", "whole_molecule": {"held_by": "1 bond between its N and the face's Hf and 1 hydrogen bond between its H and the face's O", "shortest_distances_Å": {"its N to the face's Hf": 2.46, "its H to the face's O": 1.94}, "bader_charge_of_the_bound_molecule_e": 0.05, "binding_energy_eV": {"r²SCAN+rVV10": -1.54, "rev-vdW-DF2": -1.3, "optB88-vdW": -1.57, "ωB97M-V": -1.66}, "vibrations": "calculated", "desorption": {"log10_prefactor_per_second_at_250_C": 18.8, "log10_rate_constant_per_second": {"r²SCAN+rVV10": [1.9, 5.1, 7.3], "rev-vdW-DF2": [4.8, 7.5, 9.3], "optB88-vdW": [4.8, 7.0], "HSE06-D3(BJ)": [0.0, 3.6, 6.0], "ωB97M-V": [0.5, 4.0, 6.3]}}}, "fastest_reaction_by_r²SCAN+rVV10_at_250_C": {"equation": "OH* + toluidine → C₇H₈N* + H₂O", "doubts": ["Some of these results are doubtful; see the notes after them."], "sort": "condensation of its N–H with the face's O–H group", "lengths_at_its_top_Å": {"N–H, parting": 1.46, "H–O, forming": 1.1, "Hf–N, forming": 2.27}, "the_same_with_the_product_settled_to_a_lower_form_which_the_rates_do_not_use_eV": {"r²SCAN+rVV10": 0.21, "rev-vdW-DF2": 0.32, "optB88-vdW": 0.21, "HSE06-D3(BJ)": 0.01, "ωB97M-V": 0.17, "spread": "0.31 eV (148%)"}, "vibrations": "calculated", "log10_prefactor_per_second_at_250_C": 12.8, "notes_on_the_results": {"doubts": ["Its rate has the by-product leave before the product takes its settled form. If the two go together, the reaction may last more readily than its rate says, by up to 3.0 decades in r²SCAN+rVV10 at 250 °C."]}}, "other_reactions": [{"equation": "toluidine → toluidine*, which only swaps a proton with the face", "r²SCAN+rVV10": {"reaction_energy_eV": -1.54}, "notes_on_the_results": {"doubts": ["At 250 °C its product mostly falls back.", "Bonds other than its own changed too, and the energies include that.", "Its product is the whole molecule again, so its energy is no scission's, and its rate is only that of the swap."]}}]}}, "inhibitor_layers": {"Ru(0001)": {"form": "a layer of C₇H₈N from toluidine, held by C–Ru and N–Ru bonds (toluidine → C₇H₈N* + ½ H₂)", "molecules_in_the_cell": 3, "molecules_per_nm2": 1.9, "height_Å": 4.1, "bonds_to_the_face": {"C–Ru": {"for_each_molecule": 5.0, "mean_Å": 2.29}, "N–Ru": {"for_each_molecule": 1.0, "mean_Å": 2.14}}, "share_of_the_face_hidden_from_above": 0.84, "widest_opening_from_above_Å": 1.8, "widest_opening_with_one_missing_Å": 6.1, "energy_of_adding_the_first_eV": {"r²SCAN+rVV10": -2.99, "rev-vdW-DF2": -2.58, "optB88-vdW": -2.37, "spread": "0.62 eV (21%)"}}, "HfO₂": {"form": "a layer of C₇H₈N from toluidine, held by N–Hf bonds, in place of some of the face's OH (toluidine + OH* → C₇H₈N* + H₂O)", "molecules_in_the_cell": 5, "molecules_per_nm2": 4.2, "height_Å": 5.1, "bonds_to_the_face": {"N–Hf": {"for_each_molecule": 1.6, "mean_Å": 2.26}, "C–Hf": {"for_each_molecule": 0.2, "mean_Å": 2.74}}, "hydrogen_bonds": {"its N–H to the face's O": {"for_each_molecule": 0.2, "mean_Å": 2.11}}, "share_of_the_face_hidden_from_above": 0.98, "widest_opening_from_above_Å": 0.4, "widest_opening_with_one_missing_Å": 2.7, "face's_protons_left_in_the_cell": {"O–H": 3}, "energy_of_adding_the_first_eV": {"r²SCAN+rVV10": 0.21, "rev-vdW-DF2": 0.32, "optB88-vdW": 0.21, "HSE06-D3(BJ)": 0.0, "ωB97M-V": 0.17, "spread": "0.32 eV (152%)"}, "loss_by_heat": {"equation": "C₇H₈N* + H* → toluidine", "note": "In r²SCAN+rVV10 its top is crossed far faster than this, and the rate is set by the escape of what leaves.", "reaction_energy_with_the_by_product_adsorbed_eV": {"r²SCAN+rVV10": 0.32, "rev-vdW-DF2": 0.27, "optB88-vdW": 0.27, "HSE06-D3(BJ)": 0.33, "ωB97M-V": 0.31, "spread": "0.06 eV (19%)"}, "reaction_energy_with_the_by_product_in_the_gas_eV": {"r²SCAN+rVV10": 1.54, "rev-vdW-DF2": 1.27, "optB88-vdW": 1.59, "HSE06-D3(BJ)": 1.51, "ωB97M-V": 1.72, "spread": "0.45 eV (29%)"}, "vibrations": "calculated", "log10_rate_per_molecule_per_second": {"r²SCAN+rVV10": [4.9, 7.1], "rev-vdW-DF2": [4.8, 7.4, 8.8], "optB88-vdW": [1.0, 4.4, 6.7], "HSE06-D3(BJ)": [1.9, 5.2, 7.3], "ωB97M-V": [-0.6, 3.2, 5.7]}}, "notes_on_the_results": {"doubts": ["At 200 °C, with the inhibitor at 100 Pa and what it gives off at 0.1 Pa, this layer's free energy is about 0.9 eV a cell above that of the clean face, by r²SCAN+rVV10 and a lone molecule's thermal terms. So it would fill only with more of the inhibitor, or less of that gas."]}}}, "precursor_on_a_full_layer": {"Ru(0001)": {"not_searched": ["No further reaction was searched, since in the learned potential the precursor reacts freely with the face itself."], "whole_molecule": {"held_by": "bonding of its Hf to an inhibitor's N and hydrogen bonding of its Cl to an inhibitor's H", "shortest_distances_Å": {"its Cl to an inhibitor's H": 2.53, "its Hf to an inhibitor's N": 2.29}, "bader_charge_of_the_bound_molecule_e": -0.13, "binding_energy_eV": {"r²SCAN+rVV10": -1.13, "rev-vdW-DF2": -0.87, "optB88-vdW": -1.07, "spread": "0.26 eV (23%)"}, "vibrations": "estimated", "desorption": {"log10_prefactor_per_second_at_250_C": 17.6, "log10_rate_constant_per_second": {"r²SCAN+rVV10": [4.8, 7.3, 8.9], "rev-vdW-DF2": [7.9, 9.8, 11.0], "optB88-vdW": [5.5, 7.8, 9.4], "spread": [3.1, 2.5, 2.1]}}}, "fastest_reaction_by_r²SCAN+rVV10_at_250_C": {"equation": "HfCl₄ → HfCl₃* + Cl*", "doubts": ["Some of these results are doubtful; see the notes after them."], "sort": "scission of its Hf–Cl bond", "lengths_at_its_top_Å": {"Hf–Cl, parting": 3.22}, "reaction_energy_eV": {"r²SCAN+rVV10": -1.29, "rev-vdW-DF2": -1.08, "optB88-vdW": -1.41, "spread": "0.33 eV (26%)"}, "vibrations": "from the clean face and estimated", "log10_prefactor_per_second_at_250_C": 13.1, "notes_on_the_results": {"doubts": ["By r²SCAN+rVV10 at 250 °C its product mostly falls back, so its rate rests on the assumed further step, and would be higher if that is quicker.", "Its saddle wasn't followed down to the reactants and the products.", "Its other top is the higher in free energy by rev-vdW-DF2 and optB88-vdW, whose rate counts from that one.", "The search moved inhibitors by up to 3.4 Å across the face, and the energies include that. No barrier to those moves was calculated, so the layer may block more than this shows."]}}}, "HfO₂": {"note": "These take the layer as given, though r²SCAN+rVV10 doesn't show it to stay at 150 or 250 or 350 °C.", "cell": "1.19 nm², with 175 atoms in the slab and its layer, 1×1 k-points and a cutoff of 540 eV", "not_searched": ["The products of scission of its Hf–Cl bond didn't keep their bonds as DFT relaxed them."], "whole_molecule": {"held_by": "no bond or hydrogen bond, going by distances", "shortest_distances_Å": {"its Cl to an inhibitor's H": 2.74}, "height_of_its_Hf_above_the_undisturbed_layer's_highest_heavy_atom_Å": 2.3, "bader_charge_of_the_bound_molecule_e": 0.01, "binding_energy_eV": {"r²SCAN+rVV10": -0.39, "rev-vdW-DF2": -0.35, "optB88-vdW": -0.53, "HSE06-D3(BJ)": -0.5, "ωB97M-V": -0.45, "spread": "0.18 eV (46%)"}, "vibrations": "estimated", "desorption": {"log10_rate_constant_per_second": {"r²SCAN+rVV10": ["at once", "at once", "at once"], "rev-vdW-DF2": ["at once", "at once", "at once"], "optB88-vdW": [11.5, 12.4, 13.1], "HSE06-D3(BJ)": [11.9, 12.8, "at once"], "ωB97M-V": [12.4, "at once", "at once"]}}}, "fastest_reaction_by_r²SCAN+rVV10_at_250_C": {"equation": "[C₇H₈N]* + HfCl₄ → Cl* + [C₇H₈N]HfCl₃, where the inhibitor's group is in square brackets", "doubts": ["Some of these results are doubtful; see the notes after them."], "sort": "an attack at the N that anchors the inhibitor, with a ligand going to the face's Hf", "lengths_at_its_top_Å": {"Hf–Cl, parting": 2.43, "Hf–N, forming": 2.92, "Cl–Hf, forming": 4.16}, "reaction_energy_with_the_by_product_in_the_gas_eV": {"r²SCAN+rVV10": 0.28, "rev-vdW-DF2": 0.22, "optB88-vdW": 0.44, "HSE06-D3(BJ)": 0.26, "ωB97M-V": 0.37, "spread": "0.22 eV (79%)"}, "vibrations": "calculated and estimated", "log10_prefactor_per_second_at_250_C": 11.1, "notes_on_the_results": {"doubts": ["Its saddle wasn't followed down to the reactants and the products.", "The surface without what leaves was built afresh from the undisturbed layer, which gave a lower form than the search's own. No path to that form was searched.", "Other bonds changed too, or an inhibitor was pushed up, and the energies include that."]}}, "other_reactions": [{"equation": "O–H* + HfCl₄ → O–HfCl₃* + HCl", "doubts": ["Some of these results are doubtful; see the notes after them."], "r²SCAN+rVV10": {"reaction_energy_with_the_by_product_in_the_gas_eV": 0.72}, "notes_on_the_results": {"doubts": ["Its saddle wasn't followed down to the reactants and the products.", "Other bonds changed too, or an inhibitor was pushed up, and the energies include that."]}}]}}, "precursor_on_a_layer_with_one_molecule_missing": {"Ru(0001)": {"not_searched": ["No further reaction was searched, since in the learned potential the precursor reacts freely with the face itself."], "whole_molecule": {"held_by": "bonding of its Hf to the face's Ru, bonding of its Hf to an inhibitor's N, bonding of its Cl to the face's Ru and hydrogen bonding of its Cl to an inhibitor's H", "shortest_distances_Å": {"its Cl to the face's Ru": 2.48, "its Hf to an inhibitor's N": 2.26, "its Hf to the face's Ru": 2.61}, "height_of_its_Hf_above_the_undisturbed_layer's_highest_heavy_atom_Å": -0.5, "bader_charge_of_the_bound_molecule_e": -0.28, "binding_energy_eV": {"r²SCAN+rVV10": -3.1, "rev-vdW-DF2": -2.63, "optB88-vdW": -2.64, "spread": "0.47 eV (15%)"}, "vibrations": "estimated", "desorption": {"log10_prefactor_per_second_at_250_C": 17.6, "log10_rate_constant_per_second": {"r²SCAN+rVV10": [-18.6, -11.6, -7.0], "rev-vdW-DF2": [-13.0, -7.1, -3.2], "optB88-vdW": [-13.2, -7.3, -3.3], "spread": [5.6, 4.5, 3.8]}}}, "fastest_reaction_by_r²SCAN+rVV10_at_250_C": {"equation": "HfCl₄ → its products* (Hf–Cl parted)", "doubts": ["Some of these results are doubtful; see the notes after them."], "sort": "the reaction of a pose as DFT relaxed it", "vibrations": "estimated", "notes_on_the_results": {"doubts": ["No barrier was found on the path to its product, so its rate is an upper limit.", "That nothing hinders its way from the gas is the learned potential's finding alone."]}}, "other_reactions": [{"equation": "HfCl₄ → HfCl₃* + Cl*", "doubts": ["Some of these results are doubtful; see the notes after them."], "notes_on_the_results": {"doubts": ["Its product is a lower form that another search met, perhaps at another place, and no path to that form was searched."]}}]}, "HfO₂": {"note": "These take the layer as given, though r²SCAN+rVV10 doesn't show it to stay at 150 or 250 or 350 °C.", "cell": "1.19 nm², with 161 atoms in the slab and its layer, 1×1 k-points and a cutoff of 540 eV", "doubts": ["Some of these results are doubtful; see the notes after them."], "whole_molecule": {"held_by": "bonding of its Hf to the face's O, bonding of its Hf to an inhibitor's N, bonding of its Cl to the face's Hf, bonding of its Hf to an inhibitor's C, hydrogen bonding of its Cl to the face's H and hydrogen bonding of its Cl to an inhibitor's H", "shortest_distances_Å": {"its Cl to the face's Hf": 2.67, "its Hf to an inhibitor's N": 2.23, "its Hf to the face's O": 2.08}, "height_of_its_Hf_above_the_undisturbed_layer's_highest_heavy_atom_Å": -3.6, "bader_charge_of_the_bound_molecule_e": -0.27, "binding_energy_eV": {"r²SCAN+rVV10": -0.9, "rev-vdW-DF2": -0.46, "optB88-vdW": -0.72, "HSE06-D3(BJ)": -1.02, "ωB97M-V": -1.22, "spread": "0.76 eV (84%)"}, "vibrations": "estimated", "desorption": {"log10_prefactor_per_second_at_250_C": 18.2, "log10_rate_constant_per_second": {"r²SCAN+rVV10": [7.6, 9.6, 11.0], "rev-vdW-DF2": [12.9, "at once", "at once"], "optB88-vdW": [9.8, 11.4, 12.5], "HSE06-D3(BJ)": [6.3, 8.6, 10.1], "ωB97M-V": [3.9, 6.6, 8.5], "spread": [9.0, null, null]}}}, "notes_on_the_results": {"doubts": ["The whole precursor also has a lower state between the inhibitors. The rates don't wait in it, and so may be too high where it's cool.", "Other bonds changed too, or an inhibitor was pushed up, and the energies include that."]}}}, "comparison": {"about": "These are calculated steps on ideal slabs, and no forecast of whether or where a film grows, even where the methods agree. A rule that we built on such steps called 22 of 50 published cases of selective deposition rightly (44%), where always saying “no selectivity” gets 25. What follows comes from the same states as the rates above. The precursor's uptake is how often an empty site gains it for at least a second. Where the bound molecule stays that long, every collision is assumed to count, less any that a calculated saddle before that state turns back. Otherwise it's the collisions times the chance of its likeliest reaction that leaves its central atom there. It has a range where a product can fall back or carry that atom off, or where the whole molecule, if it ignored its neighbours, would fill most sites but leaves within a second, as the further step that uses that state up takes a second or no time. Where r²SCAN+rVV10 has a by-product leave within that second, its calculated exit is the further step, and gives no range. By our own criterion the inhibitor stays where a lone molecule takes the layer's form within 100 s at 100 Pa, and then can't return to the gas within a second. A form that loses an H to a metal, or an acidic one to a bare metallic nitride's N or a metal's adsorbed O (whose hop to the metal is assumed), stays instead unless it's over 0.2 eV uphill in free energy, with that H adsorbed or gone as H₂ at 0.1 Pa, and always where we lack the H's energy. The layer is then taken to be complete, unless heat removes one of its molecules, or takes one over the top of a scission on a metal (other than a β hydrogen's), within a second, which may only thin it, and the precursor then has no rate. Nor has it where a form that wouldn't last crosses such a top, or loses one of two fragments other than H, sooner than it returns to the gas. Otherwise, where no form stays the surface is taken to be clean, though a few molecules may still break there, and where only another form does, whose layer wasn't calculated, the precursor has no rate. A layer is full by our own cut-off on what a further molecule gains, and a missing molecule's site is as it was before the inhibitor came. Further bonds, cross-links and reactions of a molecule's leftover ligands are left out, and only a few sorts of loss were searched. A form that has given off a by-product is assumed not to return, though on a hydroxylated oxide it might, by taking a neighbouring OH's proton.", "the_inhibitor's_fate": {"Ru(0001)": {"note": "These leave out its decomposition, which has no calculated rate.", "r²SCAN+rVV10": ["stays unless it decomposes", "stays unless it decomposes", "stays unless it decomposes"], "rev-vdW-DF2": ["stays unless it decomposes", "stays unless it decomposes", "stays unless it decomposes"], "optB88-vdW": ["stays unless it decomposes", "stays unless it decomposes", "stays unless it decomposes"]}, "HfO₂": {"r²SCAN+rVV10": ["reacts too slowly to stay", "thins or decomposes", "thins or decomposes"], "rev-vdW-DF2": ["has no known fate (its layer's energies and a lone molecule's disagree)", "has no known fate (its layer's energies and a lone molecule's disagree)", "thins or decomposes"], "optB88-vdW": ["reacts too slowly to stay", "thins or decomposes", "thins or decomposes"], "ωB97M-V": ["reacts too slowly to stay", "thins or decomposes", "thins or decomposes"]}}, "log10_of_the_precursor's_uptake_on_Ru(0001)_over_that_on_HfO₂": {"without the inhibitor": {"r²SCAN+rVV10": [0.0, 0.0, 0.0], "rev-vdW-DF2": [0.0, 0.0, 0.0], "optB88-vdW": [0.0, 0.0, 0.0], "spread": [0.0, 0.0, 0.0]}}, "at_250_C": {"the inhibitor": "By r²SCAN+rVV10, on Ru(0001) the inhibitor stays unless it decomposes, and on HfO₂ it thins or decomposes. On Ru(0001) no rate is given for the layer's loss by heat or H₂O. On HfO₂ heat removes a better-held molecule of the layer in about 10^-5 s (C₇H₈N* + H* → toluidine, +1.5 eV). What that leaves can differ from the calculated gap. By rev-vdW-DF2, on HfO₂ it has no known fate (its layer's energies and a lone molecule's disagree).", "without the inhibitor": "By r²SCAN+rVV10, on Ru(0001) the precursor binds by 2.9 eV and stays, and is assumed to be taken up at every collision, which is an upper limit, as any barrier on its way in is left out. On HfO₂ the precursor binds by 2.8 eV and stays, and is assumed to be taken up at every collision, which is an upper limit, as any barrier on its way in is left out. Its calculated uptake is within tenfold on the two by all 3 methods. It's over 1 s⁻¹ on both by all 3 methods."}}}